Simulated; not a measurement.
{"material": "amorphous SiO₂/largely crystalline HfO₂ with an oxide layer of 50% Tm and 50% Y", "family": "dipole layers between amorphous silica and largely crystalline hafnia", "design": {"dopant": "Y", "codopant": "Tm", "share": 50}, "added_cations_1e14_per_cm2": {"Tm": 3.63, "Y": 3.63}, "method": "Learned potentials made this structure. NEP89 quenched the two films, and PET-MAD relaxed them, and then, with every mass set to 25 u, melted the middle of the stack at 5000 K, held it at 3200 K for 4.5 ps, cooled it to 1400 K in 9 ps and then to 100 K, and relaxed it. r²SCAN in our DFT code at 500 eV (PAW, Γ point, dipole correction) then relaxed it for up to 12 steps, towards 0.12 eV/Å. Atoms tagged 0 stayed where the potentials put them, and those tagged 2 moved as one body. The undoped stacks' and crystalline oxides' values were calculated beforehand in our DFT code, with the same PAW files. A threshold shift is the vacuum step of a blank, which is the same stack with a layer of HfO₂, less this stack's. The learned potential is poor for open 4f shells, so it melted Lu in place of Tm, and only the DFT relaxation tells the two apart. There Tm is trivalent, with its 4f electrons held in the core, so their levels are left out of the gap.", "check_against_measurements": "This method missed its check: for six elements, differences between mean shifts were 0.32 V off, where 0.25 was allowed and predicting no change gives 0.44. That supports a large change's direction, and not its size. The other quantities are unchecked. No measured shift was compared for Tm. Measured with Y alone, in other stacks: −0.14 V for 0.1 nm of its oxide, and −0.22 V for 0.7 nm (Zheng et al., IEEE Transactions on Electron Devices, 2022).", "limits": "There is no silicon channel, gate metal or fixed charge, and the layer was put at the interface by hand. The potentials have no explicit long-range electrostatics. PET-MAD's energies favour large dipoles more than r²SCAN's do, so it probably exaggerates differences between layers. The slab's free faces can set its gap. The melt's height is fixed by an assumed volume for each oxide, which the added thickness mostly repeats.", "note": "This is one small glass. Its step scatters from glass to glass by 0.6 to 1.2 V, depending on the layer, so only the mean of many is a prediction. A state's shares are as our DFT code divides it among the atoms, and another division would give other shares.", "caution": "Some of these results are doubtful; see the notes after them.", "zero_of_the_shifts": "The blank only adds HfO₂ to HfO₂, which should shift nothing, yet its vacuum step lies 0.26 ± 0.05 V from that of the stack with no layer, for an unknown cause. So the zero of these shifts is unsure by about that much, and those from the blank were mostly more negative than the measured ones.", "threshold_shift_of_all_cells_V": {"mean": -0.305, "standard_error": 0.077, "cells": 127, "mean_from_the_stack_with_no_layer": -0.043}, "r2SCAN": {"vacuum_step_hafnia_less_silica_eV": -0.981, "slab_gap_eV": 3.945, "highest_filled_state_shares": {"Si": 0.02, "O": 0.95, "Hf": 0.0, "Tm": 0.02, "Y": 0.01}, "lowest_empty_state_shares": {"Si": 0.01, "O": 0.4, "Hf": 0.59, "Tm": 0.0, "Y": 0.0}, "threshold_shift_V": -0.259, "largest_force_left_eV_per_angstrom": 0.096, "dopants": {"Tm": {"effective_coordination_number": 5.35, "oxygen_bond_angstrom": 2.195, "share_of_its_oxygens_on_Si": 0.47, "share_of_its_oxygens_on_Hf": 0.58}, "Y": {"effective_coordination_number": 5.03, "oxygen_bond_angstrom": 2.245, "share_of_its_oxygens_on_Si": 0.53, "share_of_its_oxygens_on_Hf": 0.58}}, "Si_O_Si_bridges": 40, "oxygens_on_one_Si": 16, "O_O_bonds": 0}, "structure_from_the_learned_potentials": {"cell_angstrom": [10.5, 10.5, 29.0], "elements": "Si Si O O O O Si Si O Si Si Si O O Si O O O O O Si Si Si O Si Si O O Si Si O Si O O O O O Si Si O O O O O O O O O O O Si O Si O O O Si O O O Si O O O O O O O O Si Si O O O O O Hf Hf Hf O O O Hf O O O O O Hf O Hf O Hf O O O O Hf O O Hf O Hf Hf Hf O O Hf Hf O Hf O O O O O Hf O O O O O Hf Hf Hf O Hf O Hf O O O O O O Hf O O O O O Hf O Hf O O Tm Tm Y O O O O O Y Y Tm Tm O O Y O O O", "tags": "11101110100010000010101010011111000100001110011001001010010111100110010111211111121212222121212112221222111211222212111221212112221111222222112111111111111111111111", "positions_angstrom": [[1.865, 9.639, 12.638], [8.214, 0.998, 9.175], [2.148, 5.738, 9.54], [2.651, 1.291, 7.186], [2.67, 9.853, 11.211], [10.309, 1.862, 12.079], [9.469, 7.19, 16.828], [8.625, 1.405, 6.077], [5.736, 7.969, 18.096], [2.862, 2.906, 7.117], [1.826, 6.92, 8.47], [10.411, 3.842, 6.027], [4.27, 8.083, 10.275], [6.499, 3.457, 7.35], [7.624, 4.631, 7.394], [4.256, 3.054, 6.196], [7.015, 5.874, 6.57], [8.949, 10.359, 5.654], [8.423, 7.901, 17.94], [7.37, 8.236, 5.529], [9.728, 0.387, 11.68], [3.783, 0.12, 7.224], [3.453, 4.77, 9.737], [3.461, 9.398, 6.193], [5.488, 8.001, 16.361], [7.291, 8.768, 8.735], [8.755, 1.414, 7.72], [7.58, 5.854, 13.568], [9.699, 3.325, 12.427], [7.923, 3.967, 10.262], [8.277, 3.055, 13.186], [5.472, 7.038, 10.331], [2.096, 7.242, 5.324], [6.136, 8.044, 7.845], [7.091, 1.838, 5.591], [3.049, 3.644, 14.01], [9.135, 4.276, 6.94], [0.604, 6.722, 5.811], [6.324, 7.329, 6.381], [3.176, 3.6, 8.575], [4.732, 2.177, 12.484], [8.267, 0.002, 12.319], [7.605, 2.326, 9.986], [7.843, 4.937, 8.958], [9.776, 2.42, 5.445], [6.96, 7.802, 10.028], [1.727, 8.322, 9.288], [1.421, 3.504, 6.61], [3.222, 7.095, 7.647], [9.369, 4.057, 10.984], [3.409, 7.758, 6.168], [8.639, 8.682, 7.776], [6.418, 5.419, 12.588], [4.869, 7.239, 5.66], [1.97, 8.19, 13.343], [10.0, 7.893, 5.546], [8.78, 8.806, 6.127], [0.282, 9.782, 12.146], [7.026, 10.352, 8.983], [5.715, 6.686, 11.889], [4.024, 3.589, 12.714], [5.229, 4.595, 13.388], [3.471, 4.177, 11.267], [5.224, 0.85, 7.0], [3.758, 9.966, 8.685], [10.492, 4.259, 13.474], [4.861, 5.666, 9.585], [0.204, 5.249, 5.19], [0.657, 6.54, 7.428], [3.077, 9.084, 9.869], [5.748, 2.313, 6.478], [9.433, 0.414, 10.058], [4.798, 2.067, 15.984], [5.956, 2.501, 20.194], [7.764, 2.528, 23.804], [6.855, 0.659, 14.558], [7.017, 6.071, 18.219], [4.732, 4.158, 19.64], [4.442, 7.743, 19.738], [3.565, 9.591, 19.973], [1.586, 9.746, 16.491], [2.514, 6.033, 23.798], [9.863, 7.708, 19.71], [10.205, 2.531, 23.747], [0.573, 0.857, 18.309], [7.766, 6.027, 23.799], [2.507, 9.532, 23.802], [10.159, 7.784, 21.79], [8.91, 7.78, 23.377], [0.273, 7.325, 17.84], [6.323, 9.528, 22.277], [0.794, 2.518, 20.187], [8.911, 0.777, 23.379], [0.7, 6.099, 20.14], [7.436, 4.275, 21.987], [6.931, 3.489, 15.743], [8.69, 5.867, 19.477], [3.657, 0.779, 23.377], [4.909, 0.778, 21.792], [7.438, 0.776, 21.991], [2.074, 2.524, 18.406], [4.91, 7.777, 21.79], [3.657, 7.781, 23.374], [3.66, 4.28, 23.378], [9.717, 0.988, 19.764], [6.13, 9.596, 20.095], [0.702, 4.116, 18.172], [1.074, 6.033, 22.271], [7.255, 9.626, 18.328], [3.578, 5.897, 19.798], [6.324, 6.027, 22.276], [7.437, 7.779, 21.989], [4.909, 4.278, 21.794], [10.161, 0.779, 21.791], [0.785, 9.261, 20.042], [10.206, 6.032, 23.744], [10.339, 1.123, 16.31], [5.942, 0.627, 17.978], [3.481, 2.536, 19.878], [2.187, 7.783, 21.983], [2.189, 0.782, 21.985], [3.242, 0.758, 18.106], [6.323, 2.525, 22.277], [6.71, 1.604, 16.266], [1.071, 9.533, 22.272], [8.762, 2.657, 19.519], [4.753, 0.84, 19.669], [10.201, 9.533, 23.746], [1.074, 2.531, 22.274], [2.512, 2.532, 23.803], [8.773, 9.658, 19.71], [6.81, 8.936, 16.103], [6.088, 6.174, 20.05], [3.39, 4.074, 17.819], [4.948, 9.528, 23.744], [8.911, 4.276, 23.374], [4.954, 2.528, 23.751], [4.956, 6.032, 23.75], [7.759, 9.528, 23.81], [2.188, 4.281, 21.987], [1.766, 2.114, 16.289], [9.942, 4.25, 19.714], [10.16, 4.277, 21.789], [2.068, 9.626, 18.493], [6.008, 4.407, 18.064], [8.695, 5.759, 16.732], [8.555, 4.483, 14.899], [1.307, 3.95, 15.148], [4.836, 4.273, 15.921], [2.374, 0.23, 13.705], [9.815, 7.849, 15.427], [2.95, 7.846, 18.228], [9.83, 0.142, 14.773], [9.843, 2.95, 15.805], [6.767, 1.659, 12.62], [3.27, 0.54, 15.583], [2.041, 5.874, 18.222], [1.87, 7.903, 15.361], [6.789, 4.368, 11.347], [1.949, 5.83, 15.975], [8.311, 9.375, 14.347], [8.468, 0.612, 17.317], [5.758, 6.395, 16.234], [4.124, 8.634, 15.791]]}, "structure_after_r2SCAN": {"cell_angstrom": [10.5, 10.5, 29.0], "elements": "Si Si O O O O Si Si O Si Si Si O O Si O O O O O Si Si Si O Si Si O O Si Si O Si O O O O O Si Si O O O O O O O O O O O Si O Si O O O Si O O O Si O O O O O O O O Si Si O O O O O Hf Hf Hf O O O Hf O O O O O Hf O Hf O Hf O O O O Hf O O Hf O Hf Hf Hf O O Hf Hf O Hf O O O O O Hf O O O O O Hf Hf Hf O Hf O Hf O O O O O O Hf O O O O O Hf O Hf O O Tm Tm Y O O O O O Y Y Tm Tm O O Y O O O", "tags": "11101110100010000010101010011111000100001110011001001010010111100110010111211111121212222121212112221222111211222212111221212112221111222222112111111111111111111111", "positions_angstrom": [[1.79, 9.544, 12.507], [8.211, 0.983, 9.155], [2.132, 5.738, 9.529], [2.651, 1.291, 7.186], [2.668, 9.887, 11.156], [10.303, 1.702, 12.023], [9.293, 6.967, 16.572], [8.625, 1.405, 6.077], [5.546, 7.772, 17.806], [2.862, 2.906, 7.117], [1.826, 6.92, 8.47], [10.411, 3.842, 6.027], [4.26, 8.083, 10.273], [6.499, 3.457, 7.35], [7.624, 4.631, 7.394], [4.256, 3.054, 6.196], [7.015, 5.874, 6.57], [8.949, 10.359, 5.654], [8.228, 7.686, 17.65], [7.37, 8.236, 5.529], [9.696, 0.251, 11.57], [3.783, 0.12, 7.224], [3.441, 4.781, 9.709], [3.461, 9.398, 6.193], [5.319, 7.794, 16.086], [7.291, 8.768, 8.735], [8.755, 1.414, 7.72], [7.54, 5.763, 13.491], [9.664, 3.161, 12.294], [7.908, 3.922, 10.222], [8.199, 2.886, 12.962], [5.453, 7.032, 10.314], [2.096, 7.242, 5.324], [6.136, 8.044, 7.845], [7.091, 1.838, 5.591], [3.015, 3.537, 13.906], [9.135, 4.276, 6.94], [0.604, 6.722, 5.811], [6.324, 7.329, 6.381], [3.176, 3.6, 8.575], [4.666, 2.095, 12.316], [8.205, -0.149, 12.107], [7.559, 2.289, 9.946], [7.843, 4.937, 8.958], [9.776, 2.42, 5.445], [6.945, 7.803, 10.031], [1.717, 8.327, 9.266], [1.421, 3.504, 6.61], [3.222, 7.095, 7.647], [9.388, 3.931, 10.865], [3.409, 7.758, 6.168], [8.639, 8.682, 7.776], [6.368, 5.354, 12.518], [4.869, 7.239, 5.66], [1.945, 8.067, 13.124], [10.0, 7.893, 5.546], [8.78, 8.806, 6.127], [0.234, 9.61, 11.95], [7.026, 10.352, 8.983], [5.663, 6.653, 11.873], [3.982, 3.501, 12.603], [5.187, 4.493, 13.281], [3.427, 4.168, 11.215], [5.224, 0.85, 7.0], [3.758, 9.966, 8.685], [10.41, 4.115, 13.351], [4.845, 5.673, 9.548], [0.204, 5.249, 5.19], [0.657, 6.54, 7.428], [3.071, 9.077, 9.844], [5.748, 2.313, 6.478], [9.47, 0.387, 9.949], [4.705, 1.854, 15.75], [5.743, 2.289, 19.893], [7.521, 2.317, 23.509], [6.751, 0.454, 14.326], [6.822, 5.868, 17.96], [4.515, 3.943, 19.346], [4.243, 7.548, 19.448], [3.344, 9.381, 19.726], [1.383, 9.56, 16.253], [2.271, 5.821, 23.502], [9.639, 7.502, 19.437], [9.962, 2.32, 23.452], [0.405, 0.629, 18.068], [7.523, 5.815, 23.504], [2.264, 9.32, 23.506], [9.916, 7.572, 21.495], [8.667, 7.568, 23.081], [0.089, 7.133, 17.581], [6.08, 9.316, 21.981], [0.556, 2.322, 19.896], [8.668, 0.566, 23.084], [0.489, 5.876, 19.851], [7.193, 4.063, 21.692], [6.812, 3.28, 15.499], [8.481, 5.671, 19.23], [3.414, 0.568, 23.082], [4.666, 0.567, 21.497], [7.196, 0.564, 21.695], [1.873, 2.305, 18.152], [4.667, 7.566, 21.495], [3.414, 7.569, 23.078], [3.417, 4.069, 23.083], [9.486, 0.782, 19.451], [5.902, 9.364, 19.804], [0.511, 3.9, 17.861], [0.831, 5.821, 21.975], [7.069, 9.408, 18.051], [3.39, 5.694, 19.524], [6.081, 5.815, 21.98], [7.194, 7.568, 21.693], [4.666, 4.067, 21.498], [9.918, 0.568, 21.496], [0.566, 9.044, 19.776], [9.963, 5.82, 23.449], [10.246, 0.801, 16.028], [5.787, 0.42, 17.705], [3.266, 2.319, 19.618], [1.944, 7.572, 21.687], [1.946, 0.571, 21.69], [3.073, 0.531, 17.852], [6.08, 2.314, 21.982], [6.623, 1.402, 16.026], [0.828, 9.321, 21.976], [8.553, 2.46, 19.176], [4.561, 0.623, 19.38], [9.958, 9.321, 23.451], [0.831, 2.32, 21.978], [2.269, 2.32, 23.507], [8.554, 9.435, 19.449], [6.639, 8.721, 15.815], [5.887, 5.99, 19.764], [3.192, 3.853, 17.555], [4.705, 9.316, 23.449], [8.668, 4.065, 23.079], [4.711, 2.316, 23.455], [4.713, 5.82, 23.455], [7.516, 9.317, 23.514], [1.945, 4.07, 21.692], [1.649, 1.857, 16.071], [9.734, 4.042, 19.407], [9.917, 4.066, 21.493], [1.868, 9.415, 18.263], [5.817, 4.207, 17.79], [8.556, 5.516, 16.535], [8.476, 4.256, 14.731], [1.209, 3.72, 15.015], [4.707, 4.055, 15.686], [2.188, 0.139, 13.605], [9.641, 7.593, 15.159], [2.763, 7.652, 17.94], [9.666, -0.176, 14.515], [9.72, 2.634, 15.544], [6.674, 1.485, 12.426], [3.199, 0.309, 15.435], [1.847, 5.67, 17.969], [1.685, 7.71, 15.131], [6.762, 4.363, 11.259], [1.773, 5.656, 15.752], [8.138, 9.088, 14.07], [8.342, 0.367, 17.08], [5.589, 6.193, 15.964], [3.954, 8.439, 15.538]]}, "notes_on_the_results": {"known_limit": "Where our DFT code holds a lanthanide's 4f shell in the core, it uses pslibrary's PAW files with an added f projector. That projector was set by agreement with VASP, so a repeat in VASP isn't wholly independent. "}, "run_times": ["melt and quench of 2 cells with the learned potential PET-MAD, 64 runs (164 atoms): 2,358 to 5,002 s each on 4 vCPUs (AMD EPYC, Intel Xeon).", "r²SCAN relaxation in our DFT code, 128 runs (164 atoms): 153 to 1,364 s each on 16 vCPUs (AMD EPYC, Intel Xeon).", "HSE06 single point in our DFT code, 4 runs (164 atoms): 832 to 1,126 s each on 16 vCPUs (AMD EPYC, Intel Xeon)."]}